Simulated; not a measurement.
{"formula": "LaCoRh2B", "space_group": "P4/mmm", "property": "magnetic ground state among collinear orders", "method": {"name": "r²SCAN", "program": "dft", "known_error": "On metals of V to Ni other than oxides and halides in our tests, it told rightly whether a magnet has a net moment or is an antiferromagnet in 82 of 96, made strong magnets' net moments 14% too large on average, and gave moments to 13 of 22 that have no magnetic order. Its competing phases and elements may have used any of our builds. Put on one zero, their energies agreed within 0.13 meV per atom in nine of ten, but about one magnetic run in fifty ended in another state."}, "notes": ["The moments are spins alone, and a site's is that within a sphere whose radius is about 0.4 of its atom's shortest bond.", "Moments that are too large can reverse the polarisation's sign, as they do in iron.", "r²SCAN puts the magnetic metals Cr, Fe and Co too low in energy beside many of their compounds, so one that has been made can seem unstable, most of all where that element is among its competing phases.", "In our tests r²SCAN made most magnetic metals' net moments too large, a few by over half. A weak moment can be several times too large, and even a large one may not be real."], "caution": "Some of these results are doubtful; see the notes after them.", "structure": {"cell": {"a": 4.272, "c": 4.075}, "sites": [["La", "1a", 0, 0, 0], ["Co", "1c", 0.5, 0.5, 0], ["Rh", "2e", 0, 0.5, 0.5], ["B", "1d", 0.5, 0.5, 0.5]], "relaxed_in": "r²SCAN", "starting_structure": "a calculated one from the Alexandria database"}, "values": {"magnetic_order": "ferromagnetic", "kind_of_order_is_decided_in_this_method": false, "net_moment_μB_per_formula_unit": 0.88, "magnetisation_T": 0.14, "site_moments_μB": {"La": -0.07, "Co": 1.19, "B": -0.06}, "spin_polarisation_at_fermi_level_percent": -71, "list_of_orders": [{"order": "parallel spins", "energy_meV_per_magnetic_atom": 0}, {"order": "spins opposed in none of the Co–Co pairs at 4.07 Å, half at 4.27 Å and all at 6.04 Å", "energy_meV_per_magnetic_atom": 4.7}, {"order": "spins opposed in none of the Co–Co pairs at 4.07 Å, half at 4.27 Å and half at 6.04 Å", "energy_meV_per_magnetic_atom": 11.3}, {"order": "spins opposed in all of the Co–Co pairs at 4.07 Å, half at 4.27 Å and all at 6.04 Å", "energy_meV_per_magnetic_atom": 42}]}, "ground_state": {"method": "r²SCAN", "program": "dft", "energy_above_hull_meV_per_atom": 118}, "notes_on_the_results": {"notes": ["By their coarse meshes of k-points, the list's energies can be several meV off.", "The polarisation is averaged over about 0.1 eV, and is negative since it favours the minority spin.", "The magnetic order is undecided, since the lowest states are too close to rank with confidence. One of them has opposed spins and no net moment, and the values are for another.", "This is the lowest state found from eight collinear starts. The list's distances and energies, per Co, are from rougher runs with fewer k-points, on the structure relaxed from parallel spins. With the two compared states relaxed and with the full k-points, the best other state lies 2.1 meV per Co higher. The list leaves out further states, from +43 up."]}}